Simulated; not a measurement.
{"formula": "NdRuGe", "space_group": "P4/nmm", "property": "relaxed structure and formation energy", "method": {"name": "r²SCAN", "program": "our DFT code", "known_error": "On compounds of trivalent lanthanides with 4f in the core in our tests, it missed measured volumes by 1.5% and five formation enthalpies by 0.1 eV per atom on average. Its competing phases and elements may have used one too. Put on one zero, their energies agreed within 0.13 meV per atom in nine of ten, but about one magnetic run in fifty ended in another state."}, "notes": ["A learned potential took the relaxation's first steps, and DFT finished it. No distortion of lower symmetry was looked for, except any that an order of spins or orbitals brings, so the crystal may be unstable against one.", "The hull is built from a list of measured and predicted phases of these elements, in the same method. Most of those were relaxed by a learned potential and then loosely by DFT, which in a few left the potential's cell as it was.", "The states at the Fermi level are averaged over about 0.1 eV.", "The formation energy is relative to double hcp Nd, hcp Ru and diamond Ge.", "Nd is calculated as trivalent, with its 4f electrons held in the core, so their moment and levels are left out. Its PAW file is pslibrary's, regenerated with an added f projector that was set by agreement with VASP.", "Holding 4f in the core leaves false steps in formation energy from one lanthanide to the next. The energy above the hull mostly cancels these steps. A frozen 4f shell overstates the lanthanides' contraction. In our r²SCAN tests against measured cells, insulators' volumes were typically 2% too large with Pr or Nd and 1 to 2% too small with Dy to Tm, against 0.5% too large with Y, La or Lu."], "caution": "Some of these results are doubtful; see the notes after them.", "values": {"formation_energy_eV_per_atom": -0.725, "energy_above_hull_meV_per_atom": 0, "band_gap_eV": 0.0, "states_at_fermi_level_per_eV_per_atom": 0.79, "unenhanced_sommerfeld_coefficient_mJ_per_K2_per_mol_of_atoms": 1.86, "density_g_per_cm3": 8.31, "volume_Å3_per_atom": 21.19, "magnetic_order_without_4f_moments": "none", "dimensions_of_bonding": 3, "is_polar": false, "nearest_neighbours_Å": {"Ru–Ge": 2.52, "Nd–Ru": 3.03}, "neighbours": {"Nd": "4 Ru at 3.03 Å and 6 Ge (4 at 3.16, 1 at 3.42 and 1 at 3.44 Å)", "Ru": "4 Ge at 2.52 Å, 4 Nd at 3.03 Å and 4 Ru at 3.05 Å", "Ge": "4 Ru at 2.52 Å and 6 Nd (4 at 3.16, 1 at 3.42 and 1 at 3.44 Å)"}, "shortest_distances_of_other_pairs_Å": {"Nd–Nd": 3.99}, "lowest_mixture_of_other_formulas": [{"formula": "Nd3Ru2Ge2", "space_group": "Pbcm", "share_of_atoms": 0.583, "formation_energy_eV_per_atom": -0.673, "structure_is_from": "the Materials Project"}, {"formula": "NdRu2Ge2", "space_group": "I4/mmm", "share_of_atoms": 0.417, "formation_energy_eV_per_atom": -0.718, "structure_is_from": "the Materials Project"}], "energy_above_that_mixture_meV_per_atom": -33}, "structure": {"origin_choice": 2, "cell": {"a": 4.308, "c": 6.852}, "sites": [["Nd", "2c", 0.25, 0.25, 0.3114], ["Ru", "2a", 0.75, 0.25, 0], ["Ge", "2c", 0.25, 0.25, 0.81]], "relaxed_in": "r²SCAN", "before_relaxation": {"source": "a calculated one from the Materials Project", "space_group": "P4/nmm", "origin_choice": 2, "cell": {"a": 4.31, "c": 6.851}, "sites": [["Nd", "2c", 0.25, 0.25, 0.3111], ["Ru", "2a", 0.75, 0.25, 0], ["Ge", "2c", 0.25, 0.25, 0.8095]]}}, "notes_on_the_results": {"notes": ["Learned potentials relaxed some other structures of this formula and put them higher, and DFT didn't calculate them, so one may still be lower. The nearest is in space group Pnma, and is estimated to lie about 40 meV per atom higher.", "The relaxed crystal is itself among the listed phases, one from the Materials Project, and the Materials Project or the COD lists a sample in its space group.", "No lower state came from starting with parallel or opposed spins."]}, "run_times": {"relaxation_and_ground_state": ["The learned potential PET-OMat, first guess at the structure, which DFT may not use (6 atoms): 8 s on 4 vCPUs (AMD EPYC).", "Our DFT code, r²SCAN single point, 10 runs: from 6 s (6 atoms, 256 k-points, light settings) to 20 s (12 atoms, 128 k-points, spin-polarised, light settings) on 4 vCPUs (AMD EPYC), summing to 2.3 min.", "Our DFT code, r²SCAN single point (12 atoms, 128 k-points, spin-polarised, light settings): 13 s on 16 vCPUs (AMD EPYC).", "Our DFT code, r²SCAN relaxation (6 atoms, 294 k-points, 5 steps): 11 s on 4 vCPUs (AMD EPYC).", "Our DFT code, r²SCAN single point with band energies (6 atoms, 384 k-points, bands at 179 k-points): 13 s on 4 vCPUs (AMD EPYC).", "Together these used 15 vCPU-minutes."]}}